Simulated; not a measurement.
{"formula": "Na3SnSiO4(BO3)", "space_group": "P2_1/m", "property": "effective masses", "method": {"name": "r²SCAN without spin–orbit coupling or phonons, as the bare bands' conductivity masses, averaged over each edge's carriers at 300 K", "program": "The DFT code and BoltzTraP2 26.3.1", "known_error": "We have no test on bands as narrow as its holes', whose masses depend strongly on the functional, and whose real carriers often hop as small polarons, while in our tests the electrons' masses of 12 semiconductors were 8% off HSE06's."}, "notes": ["A carrier's mass is the harmonic mean over directions.", "The distance to the next band is the least at one k-point, among the states within 0.1 eV of the edge.", "A density-of-states mass gives the effective density of states at 300 K, and can lie under the conductivity mass where a band isn't parabolic.", "The remaining notes are on the crystal's structure and ground state.", "The gap in r²SCAN is typically 20 to 30% too narrow, by our tests."], "values": {"electron_mass_mₑ": 0.51, "electron_masses_by_direction_mₑ": {"along b": 0.45, "at 20° from [101]": 0.52, "at 9° from [10−1]": 0.56}, "electron_density_of_states_mass_mₑ": 0.5, "effective_density_of_conduction_states_at_300_K_per_cm3": 8.9e+18, "conduction_bottom_at": "Γ", "distance_to_the_next_conduction_band_eV": 1.32, "hole_mass_mₑ": 23, "hole_masses_by_direction_mₑ": {"at 29° from [101]": 15, "along [10−1]": 30, "along b": 31}, "hole_density_of_states_mass_mₑ": 13, "effective_density_of_valence_states_at_300_K_per_cm3": 1.2e+21, "valence_top_at": "Γ", "distance_to_the_next_valence_band_eV": 0.0}, "structure": {"cell": {"a": 5.281, "b": 6.677, "c": 8.987, "beta": 91.56}, "sites": [["Na", "2e", 0.2337, 0.25, 0.0803], ["Na", "4f", 0.2538, 0.5065, 0.7509], ["Sn", "2e", 0.7831, 0.25, 0.6603], ["Si", "2e", 0.2837, 0.25, 0.4243], ["B", "2e", 0.7214, 0.25, 0.9394], ["O", "2e", 0.1394, 0.25, 0.5811], ["O", "2e", 0.5239, 0.25, 0.8298], ["O", "2e", 0.591, 0.25, 0.4613], ["O", "2e", 0.6814, 0.25, 0.0851], ["O", "2e", 0.9599, 0.25, 0.8746], ["O", "4f", 0.2087, 0.0579, 0.3211]], "relaxed_in": "r²SCAN", "starting_structure": "a calculated one from the Materials Project"}, "ground_state": {"method": "r²SCAN", "program": "dft", "energy_above_hull_meV_per_atom": 0, "magnetic_order": "none"}, "run_times": {"this_property": ["r²SCAN single point with band energies, 5 runs (26 atoms, 36 k-points): from 12 s (bands at 57 k-points) to 38 s (bands at 320 k-points) on 16 vCPUs (Intel Xeon), summing to 1.8 min.", "r²SCAN single point with band energies (26 atoms, 36 k-points, bands at 5 k-points): 22 s on 4 vCPUs (Intel Xeon).", "BoltzTraP2, band interpolation and Boltzmann transport (26 atoms, 6 bands, 341 irreducible k-points): 17 s on 4 vCPUs (AMD EPYC).", "Together these used 31 vCPU-minutes."]}}